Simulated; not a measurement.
{"formula": "C6H11BrN2O", "space_group": "P-1", "property": "spin–orbit splittings at the band edges", "method": {"name": "r²SCAN with spin–orbit coupling", "program": "dft", "known_error": "In our tests on 11 semiconductors with no atom heavier than tellurium, r²SCAN's split-off energies were typically 5% under the measured ones (in Carrier and Wei, arXiv:cond-mat/0403409), while its gaps are usually too narrow, and its spin splittings have had only one test against measurement (Sakano et al., arXiv:1205.3005)."}, "notes": ["The bands, and so the gap, were made self-consistent with spin–orbit coupling, with no atom moved.", "The crystal has an inversion, which with time reversal keeps every level twofold, so no band's spins are split.", "Coordinates of k are in the reciprocal axes of the conventional cell.", "The remaining notes are on the crystal's structure and ground state.", "In a crystal of molecules, the gap in r²SCAN+rVV10 was typically 35 to 45% narrower than by G₀W₀ in our tests."], "structure": {"cell": {"a": 6.849, "b": 7.972, "c": 8.335, "alpha": 106.16, "beta": 110.39, "gamma": 96.93}, "sites": [["C", "2i", 0.192, 0.2851, 0.5073], ["C", "2i", 0.2073, 0.4789, 0.3364], ["C", "2i", 0.2676, 0.4275, 0.6662], ["C", "2i", 0.2816, 0.631, 0.4986], ["C", "2i", 0.3107, 0.6018, 0.6594], ["C", "2i", 0.3198, 0.8143, 0.487], ["H", "2i", 0.1013, 0.2022, 0.232], ["H", "2i", 0.143, 0.3785, 0.0668], ["H", "2i", 0.1471, 0.146, 0.4954], ["H", "2i", 0.1735, 0.8344, 0.3933], ["H", "2i", 0.2266, 0.6115, 0.1619], ["H", "2i", 0.4786, 0.8193, 0.0973], ["H", "2i", 0.2881, 0.4047, 0.7925], ["H", "2i", 0.2686, 0.8819, 0.0517], ["H", "2i", 0.3666, 0.717, 0.7839], ["H", "2i", 0.3715, 0.9165, 0.6212], ["H", "2i", 0.4405, 0.8335, 0.4319], ["O", "2i", 0.3318, 0.7884, 0.0879], ["N", "2i", 0.1647, 0.3132, 0.3484], ["N", "2i", 0.1725, 0.4923, 0.1737], ["Br", "2i", 0.1752, 0.0953, 0.892]], "relaxed_in": "r²SCAN+rVV10", "starting_structure": "a measured one from the Crystallography Open Database"}, "values": {"r²SCAN_gap_without_the_coupling_eV": 3.08, "r²SCAN_gap_with_the_coupling_eV": 3.08, "valence_top_at": "zone-boundary point k = (0.5, 0, −0.5)", "conduction_bottom_at": "zone-boundary point k = (0, 0, 0.5)", "valence_spin_splitting_meV": 0, "valence_spin_splitting_coefficient_α_eV_Å": 0, "conduction_spin_splitting_meV": 0, "conduction_spin_splitting_coefficient_α_eV_Å": 0}, "ground_state": {"method": "r²SCAN+rVV10", "program": "dft", "energy_above_hull_meV_per_atom": 113, "magnetic_order": "none"}, "notes_on_the_results": {"notes": ["Without the coupling, neither edge is a threefold level that lies clear of the other bands, so no split-off energy is given."]}, "run_times": {"this_property": ["r²SCAN single point, 2 runs (42 atoms): 5 s (36 k-points) and 9 s (96 k-points) on 16 vCPUs (AMD EPYC).", "r²SCAN single point with band energies, 2 runs (42 atoms, 36 k-points): 8 s (bands at 59 k-points) and 9 s (bands at 125 k-points) on 16 vCPUs (AMD EPYC).", "r²SCAN+SOC single point with band energies (42 atoms, 36 k-points, with a search for the band edges over many further k-points): 23 s on 16 vCPUs (AMD EPYC).", "Together these used 14 vCPU-minutes."]}}